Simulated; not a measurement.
{"formula": "NiPdAuIn", "space_group": "F-43m", "property": "Mössbauer parameters", "of": {"nucleus": "197Au"}, "method": {"name": "r²SCAN", "program": "dft", "known_error": "In our tests on ten salts, and no alloy, its splittings missed the measured ones by 0.4 mm/s on average, and by as much where they were small."}, "notes": ["The parameters are for atoms at rest. They are calculated with harder PAW data than usual. Velocities are for the γ ray of 77.3 keV.", "The values leave out spin–orbit coupling."], "structure": {"cell": {"a": 6.3}, "sites": [["Ni", "4a", 0, 0, 0], ["Pd", "4b", 0.5, 0.5, 0.5], ["Au", "4c", 0.25, 0.25, 0.25], ["In", "4d", 0.75, 0.75, 0.75]], "relaxed_in": "r²SCAN", "starting_structure": "a calculated one from the Open Quantum Materials Database"}, "values": {"sites": {"Au": {"isomer_shift_mm_per_s": null, "quadrupole_splitting_mm_per_s": 0}}}, "ground_state": {"method": "r²SCAN", "program": "dft", "energy_above_hull_meV_per_atom": 90, "magnetic_order": "none"}, "notes_on_the_results": {"notes": ["At Au the isomer shift comes out as +1.35 mm/s.", "By Löwdin's projections, Au's d orbitals hold 9.68 electrons. These counts move charge from anions to cations, so they compare only between sites with like neighbours, and to about 0.03 electron.", "The isomer shift is against a source in Pt, from the density at the nucleus by a straight line that is fitted to the measured shifts of 12 sites. It misses those by nearly a fifth of their range, so the shift isn't given as a value."]}, "run_times": {"this_property": ["r²SCAN single point with electric field gradients, 2 runs (4 atoms, 800 eV cutoff): 44 s (18×18×18 k-mesh) and 66 s (25×25×25 k-mesh) on 4 vCPUs.", "r²SCAN single point (4 atoms, 15×15×15 k-mesh): 27 s on 4 vCPUs (Intel Xeon).", "Together these used 9.1 vCPU-minutes."]}}